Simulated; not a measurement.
{"series": "Interstitial Li at the 90° Shockley partial (double period) in diamond-cubic elements", "what_changes": "the host", "about": "These values are gathered from the members' own records, and the series may have further members that aren't given here. A pair of members is compared in the methods that have both. The methods disagree on it if two put it in opposite orders, each by more than any stated margin, and it's otherwise too close to tell if one is within that margin. Signs are counted likewise. A percentage is null where the mean size is within the margin. Agreement between methods doesn't show that they're right.", "quantities": [{"quantity": "the binding energy at the best place found, with the Fermi level at mid-gap unless a note says otherwise, in eV (positive for attraction)", "methods_and_checks": ["Plane-wave PAW DFT, on periodic arrays of dislocations 1 to 4 nm apart. r²SCAN relaxed the structures, and the other methods are single points. This kind of calculation missed its small check against measurements. In Si, r²SCAN binds neutral O 44% and neutral B 90% more strongly than measured, and neutral Au 53% more weakly, though measurements average over sites. A weaker check of sites, mostly against images of nitride alloys, passed with 9 of 10: in eight cases in GaN, AlN and diamond (four from one experiment) r²SCAN puts the solute on the observed side of the core, as its size alone would, and in GaN it picks the dislocation that gathers more Al, but not the one that gathers more Mg. Binding energies in other hosts, and the charge levels, are unchecked."], "members": [{"member": "diamond", "note": "Its charge is +1 at the core and +1 in the perfect crystal.", "r²SCAN": 2.44, "HSE06": 2.4, "dielectric-dependent r²SCAN hybrid": 2.44}, {"member": "Si", "note": "Its charge is +1 at the core and +1 in the perfect crystal.", "r²SCAN": 0.33, "HSE06": 0.3, "dielectric-dependent r²SCAN hybrid": 0.32}, {"member": "Ge", "note": "Its charge is +1 at the core and +1 in the perfect crystal. Its record lists doubts.", "r²SCAN": 0.28, "HSE06": 0.25, "dielectric-dependent r²SCAN hybrid": 0.28}], "agreement": {"margin": 0.03, "all methods": {"on_each_member's_sign": {"agree": 3, "disagree": 0}, "on_each_pair's_order": {"agree": 3, "disagree": 0}}, "HSE06 against r²SCAN": {"on_each_member's_sign": {"agree": 3, "disagree": 0}, "on_each_pair's_order": {"agree": 3, "disagree": 0}, "mean_difference": -0.0333, "mean_absolute_difference_as_percent_of_the_mean_size": 3.3, "mean_absolute_difference_in_changes_between_members_as_percent_of_their_mean_size": 0.5}, "dielectric-dependent r²SCAN hybrid against r²SCAN": {"on_each_member's_sign": {"agree": 3, "disagree": 0}, "on_each_pair's_order": {"agree": 3, "disagree": 0}, "mean_difference": -0.00333, "mean_absolute_difference_as_percent_of_the_mean_size": 0.3, "mean_absolute_difference_in_changes_between_members_as_percent_of_their_mean_size": 0.5}}}]}